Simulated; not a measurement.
{"formula": "NbNiP", "space_group": "Pnma", "property": "electric field gradients and quadrupole couplings", "method": {"name": "r²SCAN", "program": "our DFT code", "known_error": "In our tests on 74 crystals, 83 quadrupole couplings of various elements lay typically 10% from the measured ones, and within 25% four times in five, though small ones can be far off."}, "notes": ["The gradients are for atoms at rest. Vzz is the tensor's principal value of largest size. A coupling is the size of eQVzz/h, for the isotope's tabulated quadrupole moment Q (Stone, IAEA, INDC(NDS)-0833, 2021).", "The gradient at Ni is less sure than the known error says. In our repeats of gradients over 0.3 × 10²¹ V/m² that passed our other checks, our DFT code's and VASP's sizes differed by over a quarter at 17 of 48 sites of Ni and 12 of 44 of Ir, against 4% of all others."], "caution": "Some of these results are doubtful; see the notes after them.", "structure": {"cell": {"a": 6.115, "b": 3.577, "c": 7.058}, "sites": [["Nb", "4c", 0.0209, 0.25, 0.1667], ["Ni", "4c", 0.1508, 0.25, 0.5684], ["P", "4c", 0.2842, 0.25, 0.879]], "relaxed_in": "r²SCAN", "starting_structure": "a calculated one from the Materials Project"}, "values": {"sites": {"Nb": {"Vzz_1e21_V_per_m2": 3.31, "asymmetry": 0.38, "Vzz_axis": "along b", "isotope": "93Nb", "quadrupole_coupling_size_MHz": 25.6, "highest_NQR_line_MHz": 4.22}, "Ni": {"Vzz_1e21_V_per_m2": 1.66, "asymmetry": 0.28, "isotope": "61Ni", "quadrupole_coupling_size_MHz": 6.52, "highest_NQR_line_MHz": 3.3}, "P": {"Vzz_1e21_V_per_m2": 2.89, "asymmetry": 0.12}}}, "ground_state": {"method": "r²SCAN", "program": "our DFT code", "energy_above_hull_meV_per_atom": 0, "magnetic_order": "none"}, "notes_on_the_results": {"notes": ["By Löwdin's projections, Nb's d orbitals hold 4.52 electrons, and dxy + dx²−y² − (dxz + dyz)/2 − dz² is +0.11, with z along the axis of Vzz. These counts move charge from anions to cations, so they compare only between sites with like neighbours, and to about 0.03 electron. A positive imbalance makes Vzz more positive, but uneven p orbitals, which aren't counted, often outweigh it.", "At Ni and P, a coarser mesh of k-points may change the gradient by up to a quarter, or by 0.04 × 10²¹ V/m² where it is small."]}, "run_times": {"this_property": ["Our DFT code, r²SCAN single point with electric field gradients (12 atoms, 1,232 k-points): 9 s on 16 vCPUs (AMD EPYC).", "Our DFT code, r²SCAN single point with electric field gradients (12 atoms, 588 k-points): 16 s on 4 vCPUs (AMD EPYC).", "Our DFT code, r²SCAN single point (12 atoms, 588 k-points): 20 s on 4 vCPUs (AMD EPYC).", "Together these used 4.8 vCPU-minutes."]}}